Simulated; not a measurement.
{"formula": "TlSO2Br", "space_group": "Pmmn", "property": "Bader charges", "method": {"name": "r²SCAN+rVV10, with Bader's analysis of the density", "program": "our DFT code", "known_error": "In our tests on over 100 crystals, our DFT code's and VASP's mean charges of an element differed by 0.01 e in the median, and by about 0.3 e at most, in perchlorates, where our DFT code's match a calculation with all the electrons."}, "notes": ["A Bader charge is not an oxidation state: in a salt it's usually smaller, and in an alloy it also counts how the atoms share the space.", "Our own script averages the atoms' charges, and gives any maximum of the density on a bond between two like atoms of a non-metal or metalloid to those atoms.", "The values leave out spin–orbit coupling.", "The remaining notes are on the crystal's structure and ground state.", "The gap in r²SCAN+rVV10 is typically 20 to 30% too narrow, by our tests."], "structure": {"origin_choice": 2, "cell": {"a": 5.26, "b": 5.906, "c": 7.279}, "sites": [["Tl", "2a", 0.25, 0.25, 0.242], ["S", "2a", 0.25, 0.25, 0.7473], ["Br", "2b", 0.25, 0.75, 0.4306], ["O", "4e", 0.25, 0.0434, 0.858]], "relaxed_in": "r²SCAN+rVV10", "starting_structure": "a calculated one, made by putting other elements into a structure from the Materials Project or the Crystallography Open Database and relaxing it with the learned potential PET-OMat"}, "values": {"mean_charges_e": {"Tl": 0.8, "S": 2.33, "Br": -0.53, "O": -1.3}, "mean_basin_volumes_Å3": {"Tl": 29.8, "S": 12.5, "Br": 33.0, "O": 18.2}}, "ground_state": {"method": "r²SCAN+rVV10", "program": "our DFT code", "energy_above_hull_meV_per_atom": 50, "magnetic_order": "none"}, "notes_on_the_results": {"notes": ["The remaining notes are on the crystal's structure and ground state.", "The crystal's relaxation began in space group P2_1/m with 10 atoms in the primitive cell, and ended within 0.03 Å of the higher symmetry of space group Pmmn."]}, "run_times": {"this_property": ["Our DFT code, r²SCAN+rVV10 single point with Bader charges (10 atoms, 180 k-points): 9 s on 16 vCPUs (Intel Xeon)."]}}